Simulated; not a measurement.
{"formula": "Ba2HfSe4", "space_group": "I4/mmm", "property": "infrared spectrum", "method": {"name": "r²SCAN+rVV10, from the harmonic vibrations at Γ and the Born charges, with the response to a field in r²SCAN", "program": "dft", "known_error": "In our tests of r²SCAN on 200 measured infrared and Raman lines of 41 crystals, half of the frequencies were within 1.6% and nine in ten within 7%, soft ones worst, but no intensity was compared with a measurement."}, "notes": ["By symmetry, the optical modes are 2A1g + 2Eg, seen in Raman spectra alone; 3A2u + 4Eu, seen in infrared spectra alone; and B2u, seen in neither.", "Only a few kinds of bond are examined in naming a mode's motion, so it may also stretch others.", "The lines are at their harmonic, transverse frequencies. Stability away from Γ wasn't calculated. Intensities are areas, averaged over directions and for a mole of the formula as it's written. A relative one has the largest as 100, and is null where symmetry forbids the line. Brackets give the direction of the field that is absorbed. Only the main shares of the kinetic energy are given.", "The values leave out spin–orbit coupling."], "caution": "The crystal's structure or ground state is in some doubt; see the notes after the results.", "structure": {"cell": {"a": 5.135, "c": 16.347}, "sites": [["Ba", "4e", 0, 0, 0.3585], ["Hf", "2a", 0, 0, 0], ["Se", "4c", 0, 0.5, 0], ["Se", "4e", 0, 0, 0.1643]], "relaxed_in": "r²SCAN+rVV10", "starting_structure": "a calculated one from the Alexandria database"}, "values": {"infrared_active_lines": 7, "strongest_line_cm-1": 242, "its_intensity_km_per_mol": 1052, "total_intensity_km_per_mol": 2957, "highest_polar_longitudinal_frequency_cm-1": 283, "lines": [{"frequency_cm-1": 40, "symmetry": "Eu (⊥ c)", "relative_intensity": 11, "raman_active": false, "kinetic_energy": "Se 58%, Ba 34%"}, {"frequency_cm-1": 53, "symmetry": "Eg", "relative_intensity": null, "raman_active": true, "kinetic_energy": "Ba 100%"}, {"frequency_cm-1": 59, "symmetry": "Eu (⊥ c)", "relative_intensity": 43, "raman_active": false, "kinetic_energy": "Hf 55%, Se 40%"}, {"frequency_cm-1": 81, "symmetry": "Eg", "relative_intensity": null, "raman_active": true, "kinetic_energy": "Se 100%"}, {"frequency_cm-1": 82, "symmetry": "Eu (⊥ c)", "relative_intensity": 56, "raman_active": false, "kinetic_energy": "Se 74%, Ba 25%"}, {"frequency_cm-1": 87, "symmetry": "B2u", "relative_intensity": null, "raman_active": false, "kinetic_energy": "Se 100%"}, {"frequency_cm-1": 95, "symmetry": "A2u (∥ c)", "relative_intensity": 6, "raman_active": false, "kinetic_energy": "Hf 69%, Ba 17%"}, {"frequency_cm-1": 103, "symmetry": "A2u (∥ c)", "relative_intensity": 27, "raman_active": false, "kinetic_energy": "Se 55%, Ba 45%"}, {"frequency_cm-1": 107, "symmetry": "A1g", "relative_intensity": null, "raman_active": true, "kinetic_energy": "Ba 100%"}, {"frequency_cm-1": 170, "symmetry": "A2u (∥ c)", "relative_intensity": 40, "raman_active": false, "kinetic_energy": "Se 90%", "motion": "stretches Hf–Se"}, {"frequency_cm-1": 193, "symmetry": "A1g", "relative_intensity": null, "raman_active": true, "kinetic_energy": "Se 100%", "motion": "stretches Hf–Se"}, {"frequency_cm-1": 242, "symmetry": "Eu (⊥ c)", "relative_intensity": 100, "raman_active": false, "kinetic_energy": "Se 87%", "motion": "stretches Hf–Se"}]}, "ground_state": {"method": "r²SCAN+rVV10", "program": "dft", "energy_above_hull_meV_per_atom": 40, "magnetic_order": "none"}, "notes_on_the_results": {"notes": ["The Born charges, as means over directions and each element's atoms, are 2.74 for Ba, 7.02 for Hf and −3.13 for Se. A line's dipole needn't follow from the mean Born charges, since their principal values run from 5.22 to 7.92 for Hf and from −6.11 to −1.53 for Se.", "The remaining notes are on the crystal's structure and ground state.", "At its size, the gap in r²SCAN+rVV10 is typically 20 to 40% too narrow, by our tests, and can be under half the real one."]}, "run_times": {"this_property": ["r²SCAN+rVV10 finite-difference Γ-point phonons with their ground state (7 atoms, 100 k-points): 18 s on 16 vCPUs (AMD EPYC).", "r²SCAN DFPT permittivity and Born charges with their ground state (7 atoms, 100 k-points, 600-point k-mesh for the density and further k-points of its own for the field's response): 49 s on 16 vCPUs (AMD EPYC).", "Together these used 18 vCPU-minutes."]}}